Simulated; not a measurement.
{"formula": "MgHfZr2", "space_group": "P4/mmm", "property": "optical response and colour of a metal", "method": {"name": "r²SCAN", "program": "dft", "known_error": "In our tests on 21 metals, its reflectance near 633 nm missed the measured one by 4 percentage points in the median, but by 19 to 28 in copper, TiN and AuAl₂, and in an earlier test by 38 in VN."}, "notes": ["The spectrum is that of independent particles, without local fields or spin–orbit coupling. The free electrons' damping isn't calculated, but taken as 0.1 eV. The transitions between bands are smeared by 0.1 eV, and their lifetimes, which would smooth peaks and dips, are left out.", "A reflectance is a flat surface's at normal incidence, and the colour is that of its mirror reflection in daylight. They and ε are means over polarisations. The film is free-standing and has that mean ε, and the sunlight is AM1.5G. The sphere is far smaller than the wavelength, and a value for a range is a mean over photon energy.", "The lowest plasmon is taken as the first energy at which ε₁ rises through zero with an ε₂ under 2, or under 5 if that zero is sharp. The strongest peak of energy loss can lie far higher. Over 8 eV ε₁ often grazes zero, so the plasmon can be many eV wide, and another zero could have counted. Its energy hasn't been tested against measurement."], "values": {"unscreened_plasma_energy_of_free_electrons_eV": 3.96, "least_unscreened_plasma_energy_over_polarisations_eV": 3.46, "polarisation_of_plasmon_and_onset": "across c", "lowest_plasmon_eV": 15.46, "interband_onset_eV": null, "reflectance_percent": {"450 nm": 59, "550 nm": 59, "633 nm": 61, "650 nm": 61}, "permittivity_at_633_nm": {"ε1": -5.3, "ε2": 23}, "interband_ε2": {"0.5 eV": 43, "0.75 eV": 39, "1 eV": 44, "1.25 eV": 36, "1.5 eV": 36, "2 eV": 22, "3 eV": 13, "5 eV": 7.0}, "plasmonic_quality_−ε1/ε2_at_633_nm": 0.23, "colour_CIELAB": {"L*": 81, "a*": 2, "b*": 1, "C*": 2}, "sunlight_absorbed_by_an_opaque_piece_percent": 38, "daylight_through_a_10_nm_film_percent": 22, "width_of_hyperbolic_range_eV": 0.0, "absorption_of_a_small_sphere_in_water_um2_per_um3": {"400 to 700 nm": 15, "700 to 1350 nm": 4.0}, "mean_interband_ε2_from_800_to_2500_nm": 39}, "structure": {"cell": {"a": 3.142, "c": 9.296}, "sites": [["Mg", "1a", 0, 0, 0], ["Hf", "1b", 0, 0, 0.5], ["Zr", "2h", 0.5, 0.5, 0.2617]], "relaxed_in": "r²SCAN", "starting_structure": "a calculated one from the Alexandria database"}, "ground_state": {"method": "r²SCAN", "program": "dft", "energy_above_hull_meV_per_atom": 26, "magnetic_order": "none"}, "notes_on_the_results": {"notes": ["The free electrons' plasma energy is 3.96 eV (4.2 across c and 3.5 along c). The plasmon is given for light polarised across c, where the crystal conducts best. That polarisation's ε₁ first rises through zero at 0.87 eV, but with an ε₂ of 34 that is too damped to count as a plasmon. The lowest zero that is sharp, or has little loss, is the plasmon at 15.46 eV.", "For light polarised across c, the ε₂ of the transitions between bands is already over 1 at 0.3 eV, the lowest energy that is looked at, so no onset is given. A clear window, in which it stays under 1 just above the plasmon, is looked for only where the plasmon lies under 5 eV.", "The absorption of a small sphere of it in water has no strong, clear peak between 0.5 and 5 eV, but rises to 73 μm² per μm³ by 5 eV. The sphere's plasmon needs ε₁ near −3.5 and a small ε₂.", "From 0.47 eV to 0.87 eV, ε₁ is negative for one polarisation and positive for another, and that is the widest of several such stretches. But to count as hyperbolic it has to be larger in size than ε₂ in both, and no such range is 0.05 eV wide. Within that stretch it comes nearest at 0.61 eV, where ε is −19 + 53i across c and 15 + 41i along c."]}, "run_times": {"this_property": ["r²SCAN single point with independent-particle optics (4 atoms, 600 k-points, 300-point k-mesh for the optics, 73 bands, k·p interpolation between the k-points): 30 s on 4 vCPUs (AMD EPYC)."]}}